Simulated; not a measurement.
{"formula": "HfRh4Zn2Ge", "space_group": "P4/mmm", "property": "band gap", "method": {"name": "HSE06, without phonons or spin–orbit coupling", "program": "dft", "known_error": "In our tests HSE06 closed several narrow gaps, of up to 0.3 eV, and an optical one of 0.75 eV. A zero can also be false where the real crystal has a lower symmetry."}, "values": {"band_gap_eV": 0.0}, "structure": {"cell": {"a": 4.211, "c": 6.417}, "sites": [["Hf", "1a", 0, 0, 0], ["Rh", "4i", 0, 0.5, 0.2664], ["Zn", "1b", 0, 0, 0.5], ["Zn", "1c", 0.5, 0.5, 0], ["Ge", "1d", 0.5, 0.5, 0.5]], "relaxed_in": "r²SCAN", "starting_structure": "a calculated one from the Open Quantum Materials Database"}, "ground_state": {"method": "r²SCAN", "program": "dft", "energy_above_hull_meV_per_atom": 0, "band_gap_eV": 0.0, "band_gap_with_spin_orbit_eV": 0.0, "magnetic_order": "none"}, "run_times": {"this_property": ["HSE06 single point with band energies (8 atoms, 245 k-points, bands at 6 k-points): 3.2 min on 16 vCPUs (AMD EPYC)."]}}